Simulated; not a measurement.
{"formula": "HfPd5Ge", "space_group": "P4/mmm", "property": "band gap", "method": {"name": "HSE06, without phonons or spin–orbit coupling", "program": "dft", "known_error": "In our tests HSE06 closed several narrow gaps, of up to 0.3 eV, and an optical one of 0.75 eV. A zero can also be false where the real crystal has a lower symmetry."}, "values": {"band_gap_eV": 0.0}, "structure": {"cell": {"a": 4.011, "c": 6.963}, "sites": [["Hf", "1a", 0, 0, 0], ["Pd", "1c", 0.5, 0.5, 0], ["Pd", "4i", 0, 0.5, 0.282], ["Ge", "1d", 0.5, 0.5, 0.5]], "relaxed_in": "r²SCAN", "starting_structure": "a calculated one from the Alexandria database"}, "ground_state": {"method": "r²SCAN", "program": "dft", "energy_above_hull_meV_per_atom": 0, "band_gap_eV": 0.0, "band_gap_with_spin_orbit_eV": 0.0, "magnetic_order": "none"}, "run_times": {"this_property": ["HSE06 single point with band energies (7 atoms, 128 k-points, bands at 4 k-points): 83 s on 16 vCPUs (AMD EPYC)."]}}